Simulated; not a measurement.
{"formula": "La2(SeO3)3", "space_group": "Pnma", "property": "large polarons", "method": {"name": "r²SCAN, by Fröhlich's model and Feynman's solution of it, from the band masses, the Born charges and the vibrations at Γ", "program": "dft", "known_error": "In our tests on six simple semiconductors and halides, the electrons' coupling lay within 20% of the value that follows from measurements in five (listed by Devreese, arXiv:cond-mat/0004497) and was half of it in CuCl (whose measured phonon we took from memory), and holes, edges of d or f bands and compounds of Pb, Bi or Po weren't tested."}, "notes": ["Spin–orbit coupling is left out. Where an edge is made of the levels of Se, other than s levels, it can change that carrier's mass severalfold, and the other values change with the mass.", "Masses are in electron masses, at the polar phonons' energy from each band edge, and α is the Fröhlich coupling. The model leaves out short-range forces, which can trap a carrier whatever its α.", "Here k is in the reciprocal vectors of the cell that is given.", "The remaining notes are on the crystal's structure and ground state.", "The gap in r²SCAN is typically 20 to 30% too narrow, by our tests."], "caution": "Some of these results are doubtful; see the notes after them.", "values": {"electron_frohlich_coupling": 5.67, "electron_polaron_binding_meV": null, "electron_polaron_mass_m_e": null, "hole_frohlich_coupling": 5.77, "hole_polaron_binding_meV": null, "hole_polaron_mass_m_e": null, "mean_longitudinal_polar_phonon_meV": 45}, "structure": {"cell": {"a": 8.476, "b": 14.327, "c": 7.1}, "sites": [["La", "8d", 0.1987, 0.0639, 0.1813], ["Se", "4c", 0.4572, 0.25, 0.408], ["Se", "8d", 0.0478, 0.1245, 0.68], ["O", "4c", 0.1565, 0.25, 0.0682], ["O", "8d", 0.0572, 0.6557, 0.7618], ["O", "8d", 0.0745, 0.0403, 0.8508], ["O", "8d", 0.1149, 0.575, 0.413], ["O", "8d", 0.2004, 0.0974, 0.534]], "relaxed_in": "r²SCAN", "starting_structure": "a measured one from the Crystallography Open Database"}, "ground_state": {"method": "r²SCAN", "program": "dft", "energy_above_hull_meV_per_atom": 0, "magnetic_order": "none"}, "notes_on_the_results": {"notes": ["ε∞ is 3.57 and ε₀ is 11.7, and 1/ε∞ − 1/ε₀, as a mean over directions, is 0.195. The longitudinal polar modes that screen most lie between 22 and 103 meV. One mean stands for them only roughly.", "Electrons, at the zone-boundary point k = (0, 0, 0.5): the conductivity mass is 2.3, and α uses ⟨√m⟩² = 2.6, over 2 bands. Summed over the polar modes, α is 5.67, and with a mean phonon of 45 meV the length √(ħ/2mω) is 5.7 Å. The polaron is bound by 284 meV, and its mass is 25. With the band's anisotropy, the coupling is taken to add to the polaron's mass as α = 6.66 would in a round band. The bands' mixing, which is left out, would make the polaron heavier. By direction and band, the masses run from about 1.4 to 7.9 or more, so one mass stands for them only roughly. The polaron's binding and mass count as no value, since so strongly coupled a carrier may well trap itself and hop, which a large polaron's model doesn't describe.", "Holes, at Γ: the conductivity mass is 2.2, and α uses ⟨√m⟩² = 2.7. Summed over the polar modes, α is 5.77, and with a mean phonon of 45 meV the length √(ħ/2mω) is 5.6 Å. The polaron is bound by 290 meV, and its mass is 38. With the band's anisotropy, the coupling is taken to add to the polaron's mass as α = 7.20 would in a round band. By direction and band, the masses run from about 1.1 to 7.2 or more, so one mass stands for them only roughly. The polaron's binding and mass count as no value, since so strongly coupled a carrier may well trap itself and hop, which a large polaron's model doesn't describe.", "The remaining notes are on the crystal's structure and ground state.", "Learned potentials relaxed some other structures of this formula and put them higher, and DFT didn't calculate them, so one may still be lower."]}, "run_times": {"this_property": ["r²SCAN DFPT Γ-point phonons, permittivity and Born charges with their ground state (56 atoms, 12 k-points, further k-points of its own for the field's response): 3.9 min on 16 vCPUs (AMD EPYC).", "r²SCAN single point with band energies, 2 runs (56 atoms, 12 k-points, bands at 56 k-points): 56 s to 2.0 min each on 16 vCPUs (Intel Xeon).", "Together these used 1.8 vCPU-hours."]}}